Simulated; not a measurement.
{"formula": "Ni3(PO4)2·8H2O", "space_group": "C2/m", "property": "electric field gradients and quadrupole couplings", "method": {"name": "r²SCAN+U+rVV10 (U = 2.4 eV on Ni)", "program": "our DFT code", "known_error": "In our tests on 74 crystals, none a known magnet or with a U, 83 quadrupole couplings lay typically 10% from the measured ones, but small ones can be far off, and in four salts with nearly degenerate d orbitals Fe's Mössbauer splittings were mostly 1.6 to 3 times too large."}, "notes": ["The gradients are for atoms at rest. Vzz is the tensor's principal value of largest size. A coupling is the size of eQVzz/h, for the isotope's tabulated quadrupole moment Q (Stone, IAEA, INDC(NDS)-0833, 2021). A site's number counts its element's sites in the structure's order.", "The gradients are those of the magnetic state, whose order, uneven filling of the orbitals or slight distortion can give a site a gradient or an asymmetry that the structure's symmetry forbids. Where it makes a site's atoms differ, the largest is given. An NQR line leaves out the hyperfine field of that order, which would split it.", "Our tests had no ²H. Where water or a CH₃, NH₃ or NH₄ group turns, a measured coupling is an average, and can be far smaller.", "The remaining notes are on the crystal's structure and ground state.", "In our tests on oxides of divalent Mn or Ni, the gap in r²SCAN with a U was mostly too narrow, by up to 1.8 eV.", "r²SCAN+U+rVV10 can choose the wrong magnetic order, or give one to a crystal that really has none."], "caution": "Some of these results are doubtful; see the notes after them.", "values": {"sites": {"Ni1": {"Vzz_1e21_V_per_m2": -3.05, "asymmetry": 0.09, "isotope": "61Ni", "quadrupole_coupling_size_MHz": 12.0, "highest_NQR_line_MHz": 5.99}, "Ni2": {"Vzz_1e21_V_per_m2": 0.67, "asymmetry": 0.31, "isotope": "61Ni", "quadrupole_coupling_size_MHz": 2.61, "highest_NQR_line_MHz": 1.33}, "H1": {"Vzz_1e21_V_per_m2": 3.47, "asymmetry": 0.12, "isotope": "2H", "quadrupole_coupling_size_MHz": 0.24, "highest_NQR_line_MHz": 0.187}, "H2": {"Vzz_1e21_V_per_m2": 2.86, "asymmetry": 0.11, "isotope": "2H", "quadrupole_coupling_size_MHz": 0.198, "highest_NQR_line_MHz": 0.154}, "H3": {"Vzz_1e21_V_per_m2": 3.25, "asymmetry": 0.14, "isotope": "2H", "quadrupole_coupling_size_MHz": 0.225, "highest_NQR_line_MHz": 0.176}, "H4": {"Vzz_1e21_V_per_m2": 2.99, "asymmetry": 0.1, "isotope": "2H", "quadrupole_coupling_size_MHz": 0.206, "highest_NQR_line_MHz": 0.16}, "P": {"Vzz_1e21_V_per_m2": 1.13, "asymmetry": 0.76}, "O1": {"Vzz_1e21_V_per_m2": 8.15, "asymmetry": 0.41, "Vzz_axis": "towards a neighbouring P", "isotope": "17O", "quadrupole_coupling_size_MHz": 5.05, "highest_NQR_line_MHz": 1.47}, "O2": {"Vzz_1e21_V_per_m2": 9.88, "asymmetry": 0.5, "Vzz_axis": "towards a neighbouring P", "isotope": "17O", "quadrupole_coupling_size_MHz": 6.12, "highest_NQR_line_MHz": 1.76}, "O3": {"Vzz_1e21_V_per_m2": -10.3, "asymmetry": 0.86, "Vzz_axis": "at 83° to the line to its nearest atom, an H", "isotope": "17O", "quadrupole_coupling_size_MHz": 6.4, "highest_NQR_line_MHz": 1.73}, "O4": {"Vzz_1e21_V_per_m2": -12.4, "asymmetry": 0.83, "Vzz_axis": "at 83° to the line to its nearest atom, an H", "isotope": "17O", "quadrupole_coupling_size_MHz": 7.68, "highest_NQR_line_MHz": 2.09}, "O5": {"Vzz_1e21_V_per_m2": 8.81, "asymmetry": 0.2, "Vzz_axis": "towards a neighbouring P", "isotope": "17O", "quadrupole_coupling_size_MHz": 5.45, "highest_NQR_line_MHz": 1.62}}}, "structure": {"cell": {"a": 9.88, "b": 12.878, "c": 4.61, "beta": 104.67}, "sites": [["Ni", "2a", 0, 0, 0], ["Ni", "4g", 0, 0.3871, 0], ["H", "8j", 0.0365, 0.2162, 0.2765], ["H", "8j", 0.1248, 0.0824, 0.6389], ["H", "8j", 0.1287, 0.3018, 0.4839], ["H", "8j", 0.1887, 0.1298, 0.9592], ["P", "4i", 0.3141, 0, 0.3841], ["O", "4i", 0.1557, 0, 0.3818], ["O", "4i", 0.3967, 0, 0.7154], ["O", "8j", 0.0985, 0.1166, 0.8102], ["O", "8j", 0.1031, 0.2727, 0.2798], ["O", "8j", 0.1572, 0.3995, 0.7724]], "relaxed_in": "r²SCAN+U+rVV10 (U = 2.4 eV on Ni)", "starting_structure": "a measured one from the Crystallography Open Database"}, "ground_state": {"method": "r²SCAN+U+rVV10", "program": "our DFT code", "energy_above_hull_meV_per_atom": 0, "magnetic_order": "antiferromagnetic"}, "notes_on_the_results": {"notes": ["By Löwdin's projections, O2's p orbital along the axis of Vzz holds 1.58 electrons, and the two across it 1.81 each on average; O3's p orbital along the axis of Vzz holds 1.89 electrons, and the two across it 1.59 each on average; O4's p orbital along the axis of Vzz holds 1.92 electrons, and the two across it 1.58 each on average. These counts move charge from anions to cations, so they compare only between sites with like neighbours, and to about 0.03 electron. In our tests such counts followed large changes of a gradient, but not always those of about 10%.", "The gradient at Ni1 and Ni2 is less sure than the known error says. In our repeats of gradients over 0.3 × 10²¹ V/m² that passed our other checks, our DFT code's and VASP's sizes differed by over a quarter at 17 of 48 sites of Ni and 12 of 44 of Ir, against 4% of all others.", "Where the asymmetry is near 1, Vzz's sign and axis say little."]}, "run_times": {"this_property": ["Our DFT code, r²SCAN+U+rVV10 single point with electric field gradients (74 atoms, 80 k-points, spin-polarised): 80 s on 16 vCPUs (AMD EPYC).", "Our DFT code, r²SCAN+U+rVV10 single point (74 atoms, 80 k-points, spin-polarised): 95 s on 16 vCPUs (AMD EPYC).", "Together these used 47 vCPU-minutes."]}}